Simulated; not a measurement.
{"material": "amorphous Ta₆₉La₃₁ oxide", "family": "amorphous high-κ oxides", "design": {"base": "Ta", "second": "La", "second_percent": 31, "third": null, "third_percent": 0, "fourth": null, "fourth_percent": 0, "nitrogen": 0}, "nominal_atomic_percent": {"La": 9.72, "O": 68.65, "Ta": 21.63}, "method": "One cell of this glass, which learned potentials quenched from the melt and DFT then relaxed. One cell's values scatter about the glass's. Springs kept the hot anions from pairing. So fast a quench leaves more disorder than a real glass has, and the composition may really crystallise or unmix. VASP then calculated the cells in r²SCAN+rVV10 at one k-point, without spin. A cell counts as relaxed if no force is over 0.15 eV/Å. A learned potential proposes how the ions follow a strain or a field, and directions in which it slides are pinned. That can leave one cell's modulus a fifth too high. The moduli are Voigt's averages, an upper bound. Neighbours are counted within 1.32 times the cation's usual distance to its three nearest anions, and their means are over the cations. The mean bond length averages each kind of bond's median. The formation energy is from the elements' crystals and molecules, whose runs had their own cutoff and k-meshes, with no correction. The electrons' responses are plain r²SCAN's. The spectrum is of independent electrons on a finer mesh, with the empty bands raised by HSE06's shift. Tauc's line is fitted where α is 30,000 to 200,000 per cm, and no gap is given where it ends well below the cells' lowest transitions. The index is at 633 nm, from ε∞ in a finite field, with that spectrum's dispersion.", "check_against_measurements": {"summary": "Against measurements on dense films and bulk glasses of oxides and oxynitrides, this method's mean error, and its root-mean-square error in a change, were: density 1% low and 5% (45 cases); Young's modulus 18% low and 21% (29 cases); index 1% high and 3% (34 cases); dielectric constant κ 3% low and 37% (76 cases); Tauc gap 13% low and 23% (31 cases, and 1 with no value). Over amorphous materials of all sorts, they were 1% high and 2% for 50 bond lengths, and 1% high and 13% for 53 coordination numbers. No formation energy or thermal conductivity was compared.", "properties": {"density": {"bar": "met", "least_change_taken_as_resolved": "12%"}, "Young's modulus": {"bar": "missed, with an error in a change of 21% (23% among films), against a bar of 11% and 64% for predicting no change", "least_change_taken_as_resolved": "26%"}, "refractive index": {"bar": "missed, with an error in a change of 4.1% among films, against a bar of 3.5% and 19% for predicting no change", "least_change_taken_as_resolved": "7%"}, "dielectric constant κ": {"bar": "missed, with an error in a change of 37% (45% among films), against a bar of 15% and 90% for predicting no change", "least_change_taken_as_resolved": "57%"}, "Tauc gap": {"bar": "missed, with an error in a change of 23%, against a bar of 9% and 39% for predicting no change", "least_change_taken_as_resolved": "26%"}, "mean bond length": {"bar": "missed, with an error in a change of 2.7% among films, against a bar of 2% and 22% for predicting no change", "least_change_taken_as_resolved": "4%"}, "mean coordination number": {"bar": "missed, with an error in a change of 13% (15% among films), against a bar of 10% and 69% for predicting no change", "least_change_taken_as_resolved": "17%"}}}, "known_limit": "In the comparison with measurements, five of nine films with much La or Zr had a calculated κ of 1.6 to 1.8 times the measured one, though two of LaLuO₃ had a third too little. So a rise in κ that comes from adding either may not be real.", "atoms_in_the_cell": {"La": 10, "O": 70, "Ta": 22}, "density_g_per_cm3": 7.254, "youngs_modulus_gpa": 78.612, "mean_coordination": 6.281, "mean_bond_length_angstrom": 2.169, "formation_energy_ev_per_atom": -3.267, "static_dielectric_constant": 18.19, "refractive_index": 2.06, "tauc_gap_ev": 4.847, "bulk_modulus_gpa": 67.494, "shear_modulus_gpa": 30.099, "electronic_dielectric_constant": 4.089, "hse06_gap_between_levels_at_gamma_ev": 4.694, "failures": [], "structure_from_the_learned_potential": {"cubic_cell_side_angstrom": 11.461, "positions_angstrom": {"La": [[3.083, 2.757, 5.733], [2.978, 9.443, 9.322], [6.447, 10.127, 2.276], [4.94, 1.247, 10.742], [5.596, 3.08, 2.83], [6.552, 0.927, 6.445], [0.024, 4.234, 6.863], [9.562, 8.302, 6.886], [0.208, 3.38, 0.342], [7.509, 5.036, 6.088]], "O": [[7.559, 2.798, 1.264], [0.581, 5.524, 8.797], [4.607, 9.213, 0.104], [7.349, 9.925, 7.125], [7.039, 6.318, 10.919], [6.574, 0.199, 0.489], [3.374, 6.9, 2.728], [10.431, 3.524, 9.321], [3.611, 5.3, 9.715], [8.392, 0.24, 2.337], [3.397, 4.619, 7.383], [4.07, 9.608, 2.6], [7.959, 8.759, 4.163], [3.538, 6.413, 5.734], [5.318, 3.21, 6.308], [1.406, 2.472, 7.507], [0.203, 9.175, 6.591], [5.096, 0.667, 2.922], [2.594, 9.97, 4.896], [10.253, 2.288, 3.727], [7.374, 7.332, 6.406], [3.011, 0.175, 10.133], [8.429, 6.324, 2.408], [7.908, 2.384, 10.416], [7.317, 2.363, 4.413], [8.249, 4.658, 9.385], [1.167, 2.547, 2.151], [10.777, 8.828, 3.808], [9.277, 3.443, 6.823], [8.651, 0.165, 5.3], [0.365, 0.517, 5.431], [8.603, 0.936, 8.161], [10.116, 1.674, 0.656], [5.769, 10.349, 4.801], [2.429, 7.198, 8.469], [1.811, 2.723, 10.316], [9.54, 7.279, 10.392], [2.57, 1.069, 3.903], [5.465, 7.716, 4.305], [9.904, 8.193, 1.617], [4.299, 0.7, 5.752], [5.626, 3.842, 10.183], [9.113, 5.031, 0.234], [4.73, 8.306, 6.904], [0.172, 0.659, 9.468], [9.815, 6.139, 7.836], [3.924, 2.213, 8.585], [6.138, 0.201, 8.875], [2.408, 5.095, 0.359], [5.722, 5.565, 7.793], [4.122, 3.032, 0.791], [0.122, 11.352, 2.843], [6.015, 4.732, 1.078], [10.903, 10.26, 0.405], [3.734, 4.256, 3.798], [6.896, 2.98, 8.01], [6.973, 9.135, 9.854], [6.1, 5.185, 4.23], [4.583, 6.766, 0.526], [2.294, 7.782, 11.113], [0.095, 5.736, 11.086], [8.804, 11.264, 10.537], [7.243, 8.351, 0.886], [4.831, 7.597, 9.291], [2.165, 11.142, 7.671], [1.584, 8.951, 1.856], [9.606, 6.484, 5.009], [9.581, 9.815, 8.683], [0.675, 9.374, 9.562], [0.966, 3.218, 4.873]], "Ta": [[4.004, 6.539, 7.654], [11.37, 9.665, 2.157], [4.373, 6.02, 4.131], [1.94, 1.46, 9.025], [6.178, 8.647, 5.746], [5.854, 7.86, 10.801], [8.729, 1.272, 3.905], [3.972, 11.201, 4.158], [4.288, 4.747, 0.055], [7.416, 4.185, 11.248], [5.017, 3.744, 8.133], [3.362, 8.259, 1.427], [10.102, 5.576, 9.613], [1.284, 10.557, 6.116], [0.689, 1.733, 3.698], [9.265, 7.603, 3.583], [1.819, 6.145, 10.236], [8.637, 7.055, 0.624], [8.386, 1.12, 0.467], [7.678, 10.597, 8.923], [10.815, 10.525, 9.991], [8.748, 2.775, 8.542]]}}, "structure_relaxed_by_dft": {"cubic_cell_side_angstrom": 11.411, "positions_angstrom": {"La": [[3.062, 2.708, 5.74], [2.995, 9.431, 9.283], [6.443, 10.074, 2.284], [4.895, 1.235, 10.736], [5.567, 3.082, 2.859], [6.524, 0.914, 6.408], [0.01, 4.298, 6.746], [9.497, 8.253, 6.863], [0.192, 3.405, 0.372], [7.461, 4.955, 6.069]], "O": [[7.531, 2.79, 1.276], [0.563, 5.503, 8.745], [4.602, 9.199, 0.106], [7.309, 9.872, 7.079], [7.013, 6.259, 10.896], [6.552, 0.174, 0.473], [3.308, 6.888, 2.716], [10.374, 3.497, 9.327], [3.578, 5.26, 9.67], [8.365, 0.23, 2.328], [3.374, 4.612, 7.326], [4.074, 9.59, 2.61], [7.988, 8.664, 4.207], [3.477, 6.439, 5.7], [5.3, 3.204, 6.268], [1.36, 2.51, 7.468], [0.183, 9.121, 6.553], [5.098, 0.688, 2.894], [2.588, 9.913, 4.88], [10.216, 2.351, 3.692], [7.327, 7.255, 6.363], [2.971, 0.196, 10.108], [8.478, 6.228, 2.396], [7.859, 2.359, 10.371], [7.294, 2.349, 4.416], [8.204, 4.632, 9.327], [1.206, 2.475, 2.088], [10.822, 8.69, 3.804], [9.266, 3.404, 6.78], [8.67, 0.163, 5.287], [0.403, 0.559, 5.41], [8.547, 0.907, 8.119], [10.086, 1.664, 0.64], [5.79, 10.318, 4.756], [2.398, 7.183, 8.436], [1.768, 2.753, 10.269], [9.486, 7.256, 10.333], [2.562, 1.047, 3.855], [5.431, 7.7, 4.262], [9.846, 8.188, 1.623], [4.284, 0.67, 5.732], [5.597, 3.811, 10.143], [9.1, 4.987, 0.21], [4.718, 8.289, 6.876], [0.145, 0.663, 9.395], [9.752, 6.097, 7.774], [3.87, 2.213, 8.529], [6.063, 0.176, 8.841], [2.372, 5.103, 0.37], [5.688, 5.556, 7.772], [4.086, 3.003, 0.796], [0.013, 11.321, 2.886], [5.967, 4.705, 1.096], [10.863, 10.221, 0.404], [3.696, 4.244, 3.811], [6.876, 2.976, 7.958], [6.958, 9.068, 9.809], [6.066, 5.176, 4.209], [4.555, 6.74, 0.538], [2.3, 7.775, 11.072], [0.076, 5.759, 11.038], [8.771, 11.192, 10.492], [7.204, 8.289, 0.902], [4.803, 7.553, 9.258], [2.156, 11.114, 7.636], [1.602, 8.996, 1.843], [9.635, 6.357, 5.005], [9.529, 9.759, 8.631], [0.692, 9.314, 9.505], [0.987, 3.248, 4.808]], "Ta": [[3.977, 6.529, 7.61], [11.306, 9.632, 2.161], [4.33, 6.02, 4.109], [1.905, 1.482, 8.977], [6.178, 8.618, 5.716], [5.832, 7.825, 10.77], [8.725, 1.276, 3.893], [3.954, 11.143, 4.11], [4.248, 4.722, 0.066], [7.373, 4.16, 11.209], [4.993, 3.733, 8.11], [3.338, 8.247, 1.414], [10.053, 5.541, 9.563], [1.274, 10.504, 6.087], [0.681, 1.738, 3.665], [9.289, 7.505, 3.593], [1.802, 6.144, 10.181], [8.616, 7.011, 0.625], [8.351, 1.108, 0.475], [7.641, 10.561, 8.894], [10.771, 10.465, 9.936], [8.726, 2.751, 8.508]]}}, "run_times": ["melt and quench on the learned potential PET-MAD-S 1.6 (with VASP's single points, to correct its pressure), 6 runs (102 atoms): 4,970 to 8,666 s each on 4 vCPUs (AMD EPYC, Intel Xeon).", "r²SCAN+rVV10 relaxation in VASP, 6 runs (102 atoms): 868 to 3,652 s each on 16 vCPUs (AMD EPYC, Intel Xeon).", "r²SCAN response to a field in VASP, 4 runs (102 atoms): 2,252 to 4,340 s each on 16 vCPUs (AMD EPYC, Intel Xeon).", "r²SCAN+rVV10 force constants in VASP, 4 runs (102 atoms): 817 to 1,927 s each on 16 vCPUs (AMD EPYC).", "r²SCAN+rVV10 elastic constants in VASP, with no result: 1,666 s on 16 vCPUs (AMD EPYC).", "HSE06 levels in VASP, 4 runs (102 atoms): 387 to 730 s each on 16 vCPUs (AMD EPYC).", "r²SCAN optical spectrum in VASP, 4 runs (102 atoms): 816 to 1,648 s each on 16 vCPUs (AMD EPYC, Intel Xeon).", "r²SCAN+rVV10 elastic constants in VASP, 5 runs (102 atoms): 1,815 to 3,000 s each on 16 vCPUs (AMD EPYC)."]}